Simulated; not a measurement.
{"formula": "Ag2Ta4O11", "space_group": "R-3c", "property": "point defect", "of": {"defect": "W on Ta's site", "site": ["Ta", "6b", 0, 0, 0]}, "method": {"name": "DD-RSH-CAM supercell at one k-point, with the atoms held where r²SCAN left them after a search in PBEsol, and corrected for its size", "program": "VASP 6.6.1, with our DFT code for the band gap and the permittivities, and pydefect 0.10.1 for the correction", "known_error": "Seventeen donors' levels were 0.19 eV from measured ones on average, but the six deeper than 0.1 eV were 0.4 off and the worst 1.7."}, "notes": ["VASP then ran DD-RSH-CAM on six of the defect's structures and on the perfect cell, with the atoms held. Those are the states that were stable in r²SCAN or might become so, with any other spin that lay lowest in PBEsol but that neither of the two could hold, and the hybrid hasn't tested any other charge. The valence-band top is the perfect cell's highest level, moved by r²SCAN's step from its k-point to the true top, and the gap of 5.1 eV is DD-RSH-CAM's by our DFT code. These values leave out spin–orbit coupling, which narrows the ground state's gap by 0.04 eV. DD-RSH-CAM's share of exact exchange falls from 100% at short range to 18% at long range, which is the inverse of the crystal's electronic permittivity, and is half way between at 0.3 Å. Where a band edge is made of d levels whose shell isn't full, DD-RSH-CAM's gap can be far too wide: by 1 to 3 eV in the monoxides from MnO to NiO (Liu et al., 2020, J. Phys.: Condens. Matter 32, 015502). In our tests it is 0.7 eV too wide in TiO₂, whose shell is empty, and in LiCoO₂, whose cobalt has no moment, it is 6.5 eV where HSE06 gives 4.2.", "Where W has a partly filled d or f shell, its levels are less sure, since its structures and spins come from semilocal functionals, and a hybrid too can misplace such a shell.", "Each charge's spin was chosen at a k-point that splits degenerate levels, and in PBEsol unless another came close there, so a higher one may be the true one. Only the nearest neighbours are listed, so longer bonds may be left out.", "Spin–orbit coupling is left out, though it is strong in the 5d shell of W, so any level or spin that involves that shell is less sure.", "The remaining notes are on the crystal's structure and ground state.", "r²SCAN puts Cu's and Ag's filled d levels too high, so such a compound's gap is typically 0.8 to 1.5 eV too narrow, and can close."], "caution": "Some of these results are doubtful; see the notes after them.", "structure": {"cell": {"a": 6.213, "c": 36.957}, "sites": [["Ag", "12c", 0, 0, 0.1707], ["Ta", "6b", 0, 0, 0], ["Ta", "18e", 0.3635, 0, 0.25], ["O", "12c", 0, 0, 0.0932], ["O", "18e", 0.752, 0, 0.25], ["O", "36f", 0.0347, 0.2768, 0.531]], "relaxed_in": "r²SCAN", "starting_structure": "a calculated one from the Materials Project"}, "values": {"host_band_gap_eV": 5.1, "stable_charges": [1, 0, -1, -2], "transition_levels": [{"charges": "+1/0", "above_valence_band_eV": 3.58, "below_conduction_band_eV": 1.51}, {"charges": "0/-1", "above_valence_band_eV": 3.88, "below_conduction_band_eV": 1.22}, {"charges": "-1/-2", "above_valence_band_eV": 4.4, "below_conduction_band_eV": 0.69}]}, "ground_state": {"method": "r²SCAN", "program": "our DFT code", "energy_above_hull_meV_per_atom": 0, "magnetic_order": "none"}, "notes_on_the_results": {"notes": ["Charges from +1 to −3 were calculated, in a supercell of 102 atoms whose images lie 10.8 Å apart. There, at one mean-value k-point, away from Γ, VASP relaxed 16 defect structures with PBEsol, and then, with r²SCAN, the best at each charge that the defect held. A relaxation stops, often at its first step in the second functional, once it is predicted to gain under 4 meV more in the first or 8 meV in the second, and that gain is counted. One that runs out of steps may have up to 50 meV left. The size correction (after Kumagai and Oba) uses a static permittivity of 59 to 107 by axis. Of two sites it is on the one that is lowest at a charge of +1, by 0.16 eV in PBEsol. Its other charges were started only there, and on another site its levels may differ.", "As the Fermi level rises through the gap, the defect's charge goes from +1 to 0, then −1, then −2. (+1/0) lies 3.58 eV above the valence-band top and 1.51 eV below the conduction-band bottom. (0/−1) lies 3.88 eV above the valence-band top and 1.22 eV below the conduction-band bottom. (−1/−2) lies 4.40 eV above the valence-band top and 0.69 eV below the conduction-band bottom.", "Counting from the valence-band top, the study from r²SCAN's energies, in HSE06's gap of 4.1 eV, has (+1/0) at 3.19 eV; (0/−1) at 3.41 eV; (−1/−2) at 3.66 eV. That puts (+1/0) 0.94 eV, (0/−1) 0.72 eV and (−1/−2) 0.47 eV below HSE06's conduction-band bottom.", "At a charge of +1, it has 6 O at 1.92 Å, where Ta had 6 O at 1.99 Å. At a charge of 0, with one unpaired electron and 89% of the atoms' spin on one W, it has 6 O at 1.97 Å, where Ta had 6 O at 1.99 Å. At a charge of −1, with two unpaired electrons and 84% of the atoms' spin on one W, it has 6 O at 1.98 to 2.03 Å, where Ta had 6 O at 1.99 Å. At a charge of −2, with three unpaired electrons and 75% of the atoms' spin on one W, it has 6 O at 2.03 Å, where Ta had 6 O at 1.99 Å.", "At a charge of −2, DD-RSH-CAM leaves a force of 1.2 eV/Å, net of any in the perfect cell, on an atom, so that state might gain up to some tenths of an eV by relaxing."]}, "run_times": {"this_property": ["Our DFT code, r²SCAN DFPT permittivity and Born charges with their ground state (34 atoms, 49 k-points, further k-points of its own for the field's response): 48 s on 16 vCPUs (AMD EPYC).", "Our DFT code, RPA@r²SCAN dielectric matrix at one q-point with its ground state (34 atoms, 4 k-points, 1,718 empty bands, 150 eV screening cutoff): 69 s on 16 vCPUs (AMD EPYC).", "Our DFT code, DD-RSH-CAM single point (34 atoms, 32 k-points): 2.1 min on 16 vCPUs (Intel Xeon).", "Our DFT code, DD-RSH-CAM's screened stand-in single point with band energies (34 atoms, 32 k-points, bands at 2 k-points): 3.4 min on 16 vCPUs (AMD EPYC).", "Our DFT code, r²SCAN single point (34 atoms, 32 k-points): 22 s on 4 vCPUs (Intel Xeon Platinum 8259CL).", "Our DFT code, HSE06 single point with band energies (34 atoms, 32 k-points, bands at 2 k-points): 96 s on 16 vCPUs (AMD EPYC).", "Our DFT code, r²SCAN single point with band energies (34 atoms, 50 k-points, bands at 4 k-points): 31 s on 4 vCPUs (Intel Xeon Platinum 8124M).", "Our DFT code, r²SCAN DFPT Γ-point phonons, permittivity and Born charges with their ground state (34 atoms, 49 k-points, further k-points of its own for the field's response): 2.8 min on 16 vCPUs (AMD EPYC).", "pydefect, finite-size charge corrections, 24 runs: 2 to 4 s each on 4 vCPUs, summing to 56 s.", "Its runs, timed or not, include those on the perfect crystal, and the semilocal search for the defect's structures."]}}